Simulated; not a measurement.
{"formula": "C17H12FN3OS2", "space_group": "P-1", "property": "orbital make-up of the electronic states", "method": {"name": "r²SCAN+rVV10, with Löwdin's projections of the states", "program": "our DFT code", "known_error": "In our tests on 61 crystals, our DFT code and VASP agreed within 0.05 eV on a centre and 1 point on a share nine times in ten, but another choice of orbitals often changes a share by 10 to 60% of itself, and typically moves a centre by 0.1 eV, or by 0.3 for an early metal's d and 0.7 for a metal's p."}, "notes": ["Our DFT code projects the states on free atoms' orbitals, made orthogonal by Löwdin's method, and our own script averages over energy, so counts and shares are approximate.", "A shell's centre is the mean energy of the middle 80% of its filled states, over all its element's atoms, and its marks are the means around their 10% and 90% points. Its count includes its share of the bonds, so a formally empty shell has one too.", "Energies are from the valence-band top, and states are counted down to −12 eV. A shell may have gaps between its marks, so its centre is a mean and needn't be a level. Weight in a distant band can pull a mark far out, and the centre too.", "The shares of the highest filled and the lowest empty state are means over any states that are degenerate with them. Those within 0.3 eV can differ, since a flatter band nearby can outweigh that state.", "The rest of the states lies in shells that aren't named, such as most elements' outer s, or in no orbital, as between the atoms.", "The remaining notes are on the crystal's structure and ground state.", "In a crystal of molecules, the gap in r²SCAN+rVV10 was typically 35 to 45% narrower than by G₀W₀ in our tests."], "caution": "Some of these results are doubtful; see the notes after them.", "values": {"filled_shells": {"C 2p": {"electrons_per_atom": 2.7, "centre_eV": -5.11, "lower_mark_eV": -9.8, "upper_mark_eV": -1.1}, "H 1s": {"electrons_per_atom": 0.7, "centre_eV": -5.87, "lower_mark_eV": -9.8, "upper_mark_eV": -3.1}, "O 2p": {"electrons_per_atom": 4.6, "centre_eV": -3.97, "lower_mark_eV": -7.2, "upper_mark_eV": -1.3}, "N 2p": {"electrons_per_atom": 3.4, "centre_eV": -4.71, "lower_mark_eV": -10.6, "upper_mark_eV": -0.9}, "S 3p": {"electrons_per_atom": 3.9, "centre_eV": -3.06, "lower_mark_eV": -7.1, "upper_mark_eV": -0.2}, "F 2p": {"electrons_per_atom": 5.3, "centre_eV": -6.01, "lower_mark_eV": -9.2, "upper_mark_eV": -3.3}}, "shares_within_0.3_eV_of_the_valence_band_top_percent": {"C 2p": 41, "S 3p": 36, "N 2p": 14, "O 2p": 2, "F 2p": 2, "H 1s": 2, "the rest": 2}, "shares_within_0.3_eV_of_the_conduction_band_bottom_percent": {"C 2p": 63, "S 3p": 13, "N 2p": 10, "O 2p": 6, "H 1s": 2, "F 2p": 1, "the rest": 4}, "shares_of_the_highest_filled_state_percent": {"S 3p": 61, "C 2p": 30, "H 1s": 4, "O 2p": 1, "N 2p": 1, "F 2p": 1, "the rest": 2}, "shares_of_the_lowest_empty_state_percent": {"C 2p": 63, "S 3p": 13, "N 2p": 12, "O 2p": 5, "H 1s": 2, "F 2p": 1, "the rest": 5}}, "structure": {"cell": {"a": 6.292, "b": 10.696, "c": 11.154, "alpha": 98.54, "beta": 94.7, "gamma": 99.62}, "sites": [["C", "2i", 0.0099, 0.3631, 0.321], ["C", "2i", 0.0422, 0.2804, 0.5072], ["C", "2i", 0.1238, 0.3023, 0.3991], ["C", "2i", 0.1482, 0.6828, 0.4595], ["C", "2i", 0.1825, 0.5976, 0.6483], ["C", "2i", 0.2062, 0.8829, 0.237], ["C", "2i", 0.2244, 0.9805, 0.3366], ["C", "2i", 0.2596, 0.6209, 0.5379], ["C", "2i", 0.2957, 0.525, 0.7247], ["C", "2i", 0.3034, 0.2696, 0.0164], ["C", "2i", 0.362, 0.7555, 0.0709], ["C", "2i", 0.3767, 0.1714, 0.0864], ["C", "2i", 0.3891, 0.8584, 0.1817], ["C", "2i", 0.3913, 0.9682, 0.6742], ["C", "2i", 0.4137, 0.3902, 0.8574], ["C", "2i", 0.4259, 0.0551, 0.3812], ["C", "2i", 0.4092, 0.0665, 0.773], ["H", "2i", 0.0737, 0.3814, 0.2367], ["H", "2i", 0.05, 0.8227, 0.2033], ["H", "2i", 0.0817, 0.9965, 0.3807], ["H", "2i", 0.205, 0.6977, 0.3727], ["H", "2i", 0.2763, 0.2753, 0.3783], ["H", "2i", 0.2161, 0.6843, 0.0698], ["H", "2i", 0.2343, 0.9097, 0.6398], ["H", "2i", 0.2646, 0.0841, 0.8143], ["H", "2i", 0.2805, 0.0763, 0.0493], ["H", "2i", 0.3514, 0.1948, 0.182], ["H", "2i", 0.4034, 0.5862, 0.5107], ["H", "2i", 0.4419, 0.1292, 0.4606], ["O", "2i", 0.1328, 0.3087, 0.0238], ["N", "2i", 0.4439, 0.5786, 0.2172], ["N", "2i", 0.4504, 0.3085, 0.9386], ["N", "2i", 0.4874, 0.4981, 0.7072], ["S", "2i", 0.181, 0.4558, 0.8424], ["S", "2i", 0.3378, 0.8212, 0.9282], ["F", "2i", 0.1568, 0.2233, 0.5843]], "relaxed_in": "r²SCAN+rVV10", "starting_structure": "a measured one from the Crystallography Open Database"}, "ground_state": {"method": "r²SCAN+rVV10", "program": "our DFT code", "energy_above_hull_meV_per_atom": 278, "magnetic_order": "none"}, "notes_on_the_results": {"notes": ["What a shell has below the lowest energy that is counted, as in the 2s bands of N, O and F, is left out, so its count can be short. That limit may run through a band here, so the marks and centres of N 2p may depend on it.", "The remaining notes are on the crystal's structure and ground state.", "Its volume ends 7% smaller than in the measured structure from which it began. The calculation leaves out thermal and zero-point expansion."]}, "run_times": {"this_property": ["Our DFT code, r²SCAN+rVV10 single point with density of states (72 atoms, 36 k-points, 270-point k-mesh for the density of states): 6.5 min on 16 vCPUs (Intel Xeon)."]}}